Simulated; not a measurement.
{"formula": "FeGa2(PO4)3", "space_group": "C2", "property": "relaxed structure and formation energy", "method": {"name": "r²SCAN+U (U = 2.5 eV on Fe)", "program": "dft", "known_error": "On oxides and halides with a U in our tests, it missed measured formation enthalpies by 0.03 eV per atom and volumes by 1% on average. Its competing phases and elements may have used any of our builds. Put on one zero, their energies agreed within 0.13 meV per atom in nine of ten, but about one magnetic run in fifty ended in another state."}, "notes": ["A learned potential took the relaxation's first steps, and DFT finished it. No distortion of lower symmetry was looked for, except any that an order of spins or orbitals brings, so the crystal may be unstable against one.", "The hull is built from a list of measured and predicted phases of these elements, in the same method. Most of those were relaxed by a learned potential and then loosely by DFT, which in a few left the potential's cell as it was.", "The energies of the metals with a U, and of O₂, F₂ and Cl₂, each have a shift that is fitted to measured formation enthalpies.", "A label such as P1 counts that element's sites, in the structure's order.", "Our list of phases has no other structure of this formula, so none was compared.", "The relaxed crystal is itself among the listed phases, one from the Materials Project.", "Its gap is called direct or indirect in the zone of the magnetic cell, which is twice as large as the crystal's primitive cell and folds its bands.", "In our tests on oxides, the gap in r²SCAN with a U missed measured ones by 0.5 eV on average, and was about as often too wide as too narrow.", "r²SCAN+U can choose the wrong magnetic order, or give one to a crystal that really has none."], "structure": {"cell": {"a": 8.647, "b": 4.902, "c": 11.158, "beta": 90.45}, "sites": [["Fe", "2a", 0, -0.0052, 0], ["Ga", "4c", 0.2304, 0.3174, 0.6643], ["P", "2b", 0, 0.0014, 0.5], ["P", "4c", 0.2273, 0.3177, 0.1705], ["O", "4c", 0.0491, 0.1829, 0.6058], ["O", "4c", 0.0701, 0.2051, 0.13], ["O", "4c", 0.1328, 0.816, 0.4596], ["O", "4c", 0.1599, 0.7906, 0.9345], ["O", "4c", 0.2081, 0.6635, 0.7203], ["O", "4c", 0.2055, 0.6178, 0.2061]], "relaxed_in": "r²SCAN+U (U = 2.5 eV on Fe)", "before_relaxation": {"source": "a calculated one from the Materials Project", "space_group": "C2", "cell": {"a": 8.72, "b": 4.983, "c": 11.283, "beta": 90.11}, "sites": [["Fe", "2a", 0, 0, 0], ["Ga", "4c", 0.2291, 0.3168, 0.6651], ["P", "2b", 0, 0.0045, 0.5], ["P", "4c", 0.2274, 0.3166, 0.1693], ["O", "4c", 0.0485, 0.1829, 0.6058], ["O", "4c", 0.0695, 0.2087, 0.13], ["O", "4c", 0.1336, 0.8224, 0.4596], ["O", "4c", 0.1618, 0.7967, 0.9369], ["O", "4c", 0.2054, 0.6569, 0.7249], ["O", "4c", 0.2065, 0.6122, 0.2079]]}}, "values": {"formation_energy_eV_per_atom": -2.334, "energy_above_hull_meV_per_atom": 6, "band_gap_eV": 3.31, "gap_is_direct": true, "least_direct_gap_eV": 3.31, "density_g_per_cm3": 3.37, "volume_Å3_per_atom": 13.14, "magnetic_order": "antiferromagnetic", "kind_of_order_is_decided_in_this_method": true, "net_moment_μB_per_formula_unit": 0.0, "dimensions_of_bonding": 3, "is_polar": true, "nearest_neighbours_Å": {"P–O": 1.53, "Ga–O": 1.82, "Fe–O": 1.86}, "neighbours": {"Fe": "4 O (2 at 1.86 and 2 at 1.88 Å) [FeO₄ tetrahedron, angles 103 to 115°]", "Ga": "4 O (2 at 1.82 and 2 at 1.83 Å) [GaO₄ tetrahedron, angles 105 to 114°]", "P1 and P2": "4 O at 1.53 to 1.54 Å", "O1, O3, O5 and O6": "1 P at 1.53 to 1.54 Å and 1 Ga at 1.82 to 1.83 Å (P–O–Ga 133 to 136°)", "O2 and O4": "1 P at 1.53 Å and 1 Fe at 1.86 to 1.88 Å (P–O–Fe 135 to 137°)"}, "lowest_mixture_of_other_formulas": [{"formula": "GaPO4", "space_group": "P3_121", "share_of_atoms": 0.667, "formation_energy_eV_per_atom": -2.411, "structure_is_from": "the Materials Project"}, {"formula": "FePO4", "space_group": "P-1", "share_of_atoms": 0.333, "formation_energy_eV_per_atom": -2.197, "structure_is_from": "the Materials Project"}], "energy_above_that_mixture_meV_per_atom": 6}, "notes_on_the_results": {"notes": ["Through its 4 O, Fe shares corners with 4 P. Through its 4 O, Ga shares corners with 4 P. Through its 4 O, P1 shares corners with 4 Ga. Through its 4 O, P2 shares corners with 2 Fe and 2 Ga.", "The formation energy is relative to Fe's fitted energy, α-Ga, black P (measured enthalpies usually start from red P or else from white P, which lies higher) and O₂'s fitted energy.", "The FePO₄ in the mixture lies 17 meV per atom below a measured form, which is in space group P3_121 (COD 1518115).", "Occupations of the d shells' natural orbitals, out of 1 for each spin, with U = 2.5 eV on Fe: Fe, majority 0.99 × 5 and minority 0.22, 0.18, 0.14, 0.12, 0.11."]}, "run_times": {"relaxation_and_ground_state": ["The learned potential PET-OMat, first guess at the structure, which DFT may not use (18 atoms): 11 s on 4 vCPUs (Intel Xeon).", "r²SCAN+U single point, 7 runs (18 atoms): from 15 s (32 k-points, spin-polarised, light settings) to 28 s (50 k-points, spin-polarised) on 4 vCPUs (AMD EPYC), summing to 2.5 min.", "r²SCAN+U single point, 8 runs (spin-polarised): from 11 s (36 atoms, 15 k-points, light settings) to 39 s (36 atoms, 100 k-points) on 16 vCPUs (AMD EPYC), summing to 2.6 min.", "r²SCAN+U relaxation (18 atoms, 50 k-points, spin-polarised, 8 steps): 25 s on 16 vCPUs (AMD EPYC).", "r²SCAN+U single point with band energies, 2 runs (36 atoms, 100 k-points, spin-polarised): 78 s (bands at 52 k-points) and 2.0 min (bands at 75 k-points) on 16 vCPUs (AMD EPYC).", "Together these used 1.9 vCPU-hours."]}}